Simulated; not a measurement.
{"formula": "KAgS", "space_group": "Pnma", "property": "band gap", "method": {"name": "HSE06, without phonons or spin–orbit coupling, but for the values that name the coupling", "program": "dft", "known_error": "In our tests on 80 compounds of Cu or Ag, HSE06 missed the measured gap by 0.35 eV on average, and was usually too narrow."}, "notes": ["HSE06's band edges were sought on its k-mesh, at points where the ground state's bands lie at or near their edges, and where its own levels pointed to a narrower gap. So a place that symmetry doesn't fix is usually taken from those bands, and is only rough.", "Coordinates of k are in the reciprocal axes of the conventional cell."], "values": {"band_gap_eV": 3.24, "gap_type": "indirect", "valence_top_at": "near k = (0, 0, 0.43)", "conduction_bottom_at": "Γ", "least_direct_gap_eV": 3.31, "least_direct_gap_at": "Γ", "band_gap_with_spin_orbit_eV": 3.23}, "structure": {"cell": {"a": 10.48, "b": 5.728, "c": 6.09}, "sites": [["K", "4c", 0.1541, 0.25, 0.468], ["Ag", "4a", 0, 0, 0], ["S", "4c", 0.3991, 0.25, 0.7567]], "relaxed_in": "r²SCAN+rVV10", "starting_structure": "a calculated one, made by putting other elements into a structure from the Materials Project or the Crystallography Open Database and relaxing it with the learned potential PET-OMat"}, "ground_state": {"method": "r²SCAN+rVV10", "program": "dft", "energy_above_hull_meV_per_atom": 18, "band_gap_eV": 2.5, "magnetic_order": "none"}, "notes_on_the_results": {"notes": ["The gap with spin–orbit coupling is HSE06's, less the 0.01 eV that the coupling takes from the gap in r²SCAN on this structure.", "The remaining notes are on the crystal's structure and ground state.", "The crystal lies 18 meV per atom above another structure of this formula, one from our own calculations in space group P6_3/mmc."]}, "run_times": {"this_property": ["HSE06 single point with band energies (12 atoms, 32 k-points, bands at 1 k-point): 11 s on 16 vCPUs (AMD EPYC).", "r²SCAN single point, 2 runs (12 atoms): 6 s (36 k-points) and 10 s (108 k-points) on 4 vCPUs (AMD EPYC).", "r²SCAN single point with band energies (12 atoms, 36 k-points, bands at 67 k-points): 35 s on 16 vCPUs (Intel Xeon).", "r²SCAN single point with band energies, 2 runs (12 atoms, 36 k-points): 6 s (bands at 7 k-points) and 7 s (bands at 15 k-points) on 4 vCPUs (AMD EPYC).", "r²SCAN+SOC single point with band energies (12 atoms, 36 k-points, with a search for the band edges over many further k-points): 7 s on 16 vCPUs (AMD EPYC).", "Together these used 16 vCPU-minutes.", "Of these, the runs added for a study of the band edges with spin–orbit coupling (methods run: r²SCAN, r²SCAN+SOC) used 13 vCPU-minutes.", "A calculation may also rest on runs that weren't added for it."]}}